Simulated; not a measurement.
{"formula": "Mg2GeSe4", "space_group": "Pnma", "property": "electronic permittivity and Born charges", "method": {"name": "HSE06 perturbation theory, with the ions held, on the structure from r²SCAN", "program": "dft", "known_error": "In our tests of HSE06 on 19 crystals without moments, the electronic permittivity was typically 2% from the measured one, and at worst 35% too low."}, "notes": ["Those differ slightly, which adds to the error of any difference between the runs, and can by itself fail a check.", "The indices and the reflectance, at normal incidence, hold well below the gap and above the vibrations, and the polarisability is by Clausius and Mossotti's relation. A single permittivity is a mean over directions, and the single index and the reflectance follow from the mean electronic permittivity. The principal indices are listed lowest first, and the birefringence is their spread.", "Tensors have x along a and y in the plane of a and b, and a Born tensor is that of the atom at its site's listed position, with a row for each direction of the field. An element's sites are numbered in the structure's order.", "The structure's stability wasn't tested in HSE06.", "The remaining notes are on the crystal's structure and ground state.", "The gap in r²SCAN is typically 20 to 30% too narrow, by our tests."], "caution": "Some of these results are doubtful; see the notes after them.", "structure": {"cell": {"a": 13.503, "b": 7.856, "c": 6.341}, "sites": [["Mg", "4a", 0, 0, 0], ["Mg", "4c", 0.2312, 0.25, 0.4968], ["Ge", "4c", 0.4116, 0.25, 0.9108], ["Se", "4c", 0.0709, 0.25, 0.748], ["Se", "4c", 0.4073, 0.25, 0.2787], ["Se", "8d", 0.168, 0.5157, 0.2458]], "relaxed_in": "r²SCAN", "starting_structure": "a calculated one from the Materials Project"}, "values": {"electronic_permittivity": 5.85, "refractive_index": 2.42, "principal_refractive_indices": [2.353, 2.364, 2.535], "birefringence": 0.182, "reflectance_below_the_gap": 0.172, "electronic_polarisability_Å3_per_formula_unit": 24.8, "electronic_permittivity_tensor": [[5.59, 0, 0], [0, 5.54, 0], [0, 0, 6.43]], "born_charges_e": [{"site": "Mg1", "mean": 2.27, "tensor": [[1.84, -0.66, 0.21], [-0.48, 2.33, -0.31], [-0.2, 0.19, 2.64]]}, {"site": "Mg2", "mean": 2.59, "tensor": [[2.91, 0, 0.11], [0, 2.5, 0], [-0.15, 0, 2.37]]}, {"site": "Ge", "mean": 2.49, "tensor": [[2.07, 0, -0.04], [0, 2.28, 0], [0.03, 0, 3.13]]}, {"site": "Se1", "mean": -1.79, "tensor": [[-2.19, 0, 0.04], [0, -1.34, 0], [0.23, 0, -1.83]]}, {"site": "Se2", "mean": -1.83, "tensor": [[-1.48, 0, -0.06], [0, -1.39, 0], [-0.07, 0, -2.63]]}, {"site": "Se3", "mean": -1.87, "tensor": [[-1.57, 0.2, -0.03], [0.34, -2.19, 0.09], [-0.06, 0.21, -1.84]]}]}, "ground_state": {"method": "r²SCAN", "program": "dft", "energy_above_hull_meV_per_atom": 0, "magnetic_order": "none"}, "notes_on_the_results": {"notes": ["The field's k-mesh was a little too coarse. So HSE06's response is corrected by two thirds of the change that r²SCAN shows from that mesh to a converged one, since HSE06's electronic permittivity changed by about that share in our tests. Uncorrected, the mean electronic permittivity is 5.68.", "The remaining notes are on the crystal's structure and ground state.", "Learned potentials relaxed some other structures of this formula and put them higher, and DFT didn't calculate them, so one may still be lower."]}, "run_times": {"this_property": ["HSE06 single point (28 atoms, 8 k-points): 45 s on 16 vCPUs (AMD EPYC).", "HSE06 DFPT permittivity and Born charges with their ground state (28 atoms, 8 k-points): 24 min on 32 vCPUs (Intel Xeon).", "r²SCAN DFPT permittivity and Born charges with their ground state (28 atoms, 8 k-points): 4.5 min on 16 vCPUs (AMD EPYC).", "r²SCAN DFPT permittivity and Born charges with their ground state (28 atoms, 24 k-points, further k-points of its own for the field's response): 1.8 min on 16 vCPUs (AMD EPYC).", "Together these used 15 vCPU-hours."]}}